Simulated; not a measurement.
{"formula": "Gd3Bi2O8", "space_group": "Cm", "property": "effective masses", "method": {"name": "r²SCAN without spin–orbit coupling or phonons, as the bare bands' conductivity masses, averaged over each edge's carriers at 300 K", "program": "The DFT code and BoltzTraP2 26.3.1", "known_error": "Our tests don't cover masses that fail their checks, or that are from a gap under 0.1 eV."}, "notes": ["The remaining notes are on the crystal's structure and ground state.", "The ground state's band edges weren't searched for again with spin–orbit coupling, so its gap with that may be too wide. The ground state's two gaps alone don't show whether spin–orbit coupling has inverted the bands.", "r²SCAN can choose the wrong magnetic order, or give one to a crystal that really has none."], "caution": "Some of these results are doubtful; see the notes after them.", "values": {"electron_mass_mₑ": null, "hole_mass_mₑ": null}, "structure": {"cell": {"a": 13.104, "b": 3.734, "c": 9.614, "beta": 120.55}, "sites": [["Gd", "2a", 0, 0, 0], ["Gd", "2a", 0.1676, 0, 0.7516], ["Gd", "2a", 0.5547, 0, 0.374], ["Bi", "2a", 0.3814, 0, 0.6202], ["Bi", "2a", 0.7774, 0, 0.1813], ["O", "2a", 0.1718, 0, 0.5052], ["O", "2a", 0.1975, 0, 0.0166], ["O", "2a", 0.3558, 0, 0.3379], ["O", "2a", 0.372, 0, 0.8586], ["O", "2a", 0.5814, 0, 0.6364], ["O", "2a", 0.6047, 0, 0.168], ["O", "2a", 0.9488, 0, 0.1958], ["O", "2a", 0.975, 0, 0.7412]], "relaxed_in": "r²SCAN", "starting_structure": "a calculated one from the Materials Project"}, "ground_state": {"method": "r²SCAN", "program": "dft", "energy_above_hull_meV_per_atom": 98, "magnetic_order": "antiferromagnetic"}, "notes_on_the_results": {"notes": ["Carrier masses, by BoltzTraP2 on the DFT code's bands in r²SCAN without spin–orbit coupling, whose gap is 0.09 eV. They are averaged over the carriers in all of a band edge's valleys at 300 K, with one relaxation time, and over magnetic domains. The figures in these notes are only a guide, and aren't given as values.", "Electrons: 0.42 mₑ along b, 2.64 at 21° from the normal to the bc plane and 4.19 at 21° from c, with a harmonic mean of 1.00. Their density-of-states mass, with all bands and valleys, is 1.40 mₑ. At the edge's own wavevector, the next band of its spin lies 2.87 eV higher. Among the states within 0.1 eV of the edge, that vertical distance falls to about 2.54 eV.", "Holes: 0.49 mₑ along b, 2.99 at 18° from the normal to the bc plane and 7.04 at 18° from c, with a harmonic mean of 1.19. Their density-of-states mass, with all bands and valleys, is 2.33 mₑ. At the edge's own wavevector, the next band of its spin lies 0.75 eV lower. Among the states within 0.1 eV of the edge, that vertical distance falls to about 0.47 eV.", "The magnetic cell is twice as large as the crystal's primitive cell. That folds the bands, so the next band can be the same one, brought from another wavevector.", "With a gap under 0.1 eV the masses are unsure, since a slight error in the levels could close it, or change a light mass greatly.", "The remaining notes are on the crystal's structure and ground state.", "In r²SCAN, a gap as narrow as this crystal's is often half the real one, or less."]}, "run_times": {"this_property": ["r²SCAN single point with band energies, 5 runs (26 atoms, 270 k-points, spin-polarised): from 3.5 min (bands at 71 k-points) to 17 min (bands at 320 k-points) on 16 vCPUs, summing to 55 min.", "BoltzTraP2, band interpolation and Boltzmann transport (26 atoms, 4 bands, 585 irreducible k-points): 7 s on 4 vCPUs (Intel Xeon).", "Together these used 15 vCPU-hours."]}}